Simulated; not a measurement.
{"formula": "Mg3(PO4)2", "space_group": "P2_1/c", "property": "the formation energy and the cohesive energy", "method": {"name": "the RPA on formation and cohesion, starting from the crystal as relaxed in r²SCAN", "program": "VASP 6.6.1", "as_run": ["VASP calculated the energy by the RPA, with exact exchange, on r²SCAN's orbitals, for the structure that r²SCAN relaxed, and moved no atom."], "by_quantity": ["formation energy, cohesive energy: RPA"], "in_general": "Exact exchange plus correlation in the random-phase approximation (RPA), on r²SCAN's orbitals, for the relaxed crystal, its elements and most free atoms, without vibrations. It takes metals and magnets. In our tests it missed 41 measured formation enthalpies by 0.05 eV per atom on average, and r²SCAN by 0.07. Twelve light insulators' cohesive energies were 0.1 to 0.4 eV per atom below the measurements in Goldzak et al. (2022). VASP gives the exchange and correlation energies. In a second check, our DFT code repeats them for the crystal and most elements, but no free atom. Our own scripts combine and extrapolate runs with several cutoffs, k-meshes, boxes and frozen cores.", "caveats": ["In our tests the RPA bound most nonmagnetic oxides and fluorides too weakly, usually by under 0.1 eV per atom, and at worst by about 0.2.", "The error is judged from the changes with the k-mesh and from tests against a second program. The cohesive energy's error also has an allowance for the free atoms, which is largest, and partly a guess, for an open d shell. Both errors leave out the RPA's own error.", "The RPA's orbitals, r²SCAN's and not PBEsol's, were chosen here partly because they matched measured energies and volumes slightly better, in tests that may have included this crystal."]}, "notes": ["VASP calculated the energy by the RPA, with exact exchange, on r²SCAN's orbitals, for the structure that r²SCAN relaxed, and moved no atom."], "values": {"formation_energy_by_the_RPA_in_eV_per_atom": -2.88, "cohesive_energy_by_the_RPA_in_eV_per_atom": 5.22}, "structure": {"cell": {"a": 5.085, "b": 8.208, "c": 8.847, "beta": 120.93}, "sites": [["Mg", "2a", 0, 0, 0], ["Mg", "4e", 0.0119, 0.1435, 0.6077], ["P", "4e", 0.3364, 0.6952, 0.3011], ["O", "4e", 0.1825, 0.6354, 0.7395], ["O", "4e", 0.1922, 0.5753, 0.145], ["O", "4e", 0.26, 0.6449, 0.4417], ["O", "4e", 0.3172, 0.1988, 0.1233]], "relaxed_in": "r²SCAN", "starting_structure": "a measured one from the Crystallography Open Database"}, "notes_on_the_results": {"notes": ["Formation energy by the RPA: −2.88 ± 0.03 eV per atom, from hcp Mg (space group P6_3/mmc), black P (space group Cmce) and O₂ molecules, whose energies were found beforehand. Solid Mg and P are as r²SCAN+rVV10 relaxed them.", "r²SCAN itself gives a formation energy of −2.855 eV per atom. In our tests the RPA bound most nonmagnetic oxides and fluorides too weakly, usually by under 0.1 eV per atom, and at worst by about 0.2.", "Cohesive energy by the RPA: 5.22 ± 0.05 eV per atom, from free atoms, without zero-point motion. For comparison, it gives 1.37 for hcp Mg, 3.34 for black P and 2.46 for O₂ molecules, in eV per atom.", "r²SCAN itself gives a cohesive energy of 5.52 eV per atom. On the same structure as the RPA, exact exchange alone gives 3.6 eV per atom.", "The error is judged from the changes with the k-mesh and from tests against a second program. The cohesive energy's error also has an allowance for the free atoms, which is largest, and partly a guess, for an open d shell. Both errors leave out the RPA's own error. Between two forms of one formula the elements cancel, which usually leaves an error of 0.01 to 0.025 eV per atom. The calculations went as far as 12 k-points for Mg₃(PO₄)₂, with reduced cutoffs on the finest mesh."], "on_the_method": {"uncertainty_of_the_calculation": {"formation energy": "0.03 eV per atom", "cohesive energy": "0.05 eV per atom"}}}, "run_times": {"this_calculation": ["Choice of k-meshes: 4 s on 4 vCPUs (AMD EPYC).", "VASP, r²SCAN ground state, 4 runs (26 atoms): from 27 s (2 k-points) to 22 min (6×6×6 k-mesh) on 16 vCPUs, summing to 24 min.", "VASP, RPA@r²SCAN total energy with its ground state (26 atoms, 2 k-points, 540 eV cutoff, all bands, 360 eV response cutoff): 2.0 h on 32 vCPUs (AMD EPYC).", "VASP, RPA@r²SCAN total energy at reduced cutoffs with its ground state (26 atoms, 2 k-points, 400 eV cutoff, bands to 220 eV, 150 eV response cutoff): 3.8 min on 16 vCPUs (AMD EPYC).", "VASP, RPA@r²SCAN total energy at reduced cutoffs with its ground state, 2 runs (26 atoms, 400 eV cutoff, bands to 220 eV, 150 eV response cutoff): 8.0 min (4 k-points) and 45 min (12 k-points) on 32 vCPUs.", "Together these used 98 vCPU-hours."]}}